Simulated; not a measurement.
{"formula": "YCrTeO6", "space_group": "P-31c", "property": "infrared spectrum", "method": {"name": "r²SCAN+U (U = 1 eV on Cr), from the harmonic vibrations at Γ and the Born charges, with those charges from Berry phases, and with the electronic permittivity in HSE06", "program": "dft", "known_error": "In our tests of r²SCAN on 200 measured infrared and Raman lines of 41 crystals, half of the frequencies were within 1.6% and nine in ten within 7%, soft ones worst, but no intensity was compared with a measurement; none of those tests was on a magnet."}, "notes": ["By symmetry, the optical modes are 3A1g + 8Eg, seen in Raman spectra alone; 5A2u + 9Eu, seen in infrared spectra alone; and 4A1u + 5A2g, seen in neither.", "The magnetic order has less symmetry than the atoms, and the modes are averaged over its domains, so any splitting that it causes is left out.", "The lines are at their harmonic, transverse frequencies. Stability away from Γ wasn't calculated. Intensities are areas, averaged over directions and for a mole of the formula as it's written. A relative one has the largest as 100, and is null where symmetry forbids the line. Brackets give the direction of the field that is absorbed. Only the main shares of the kinetic energy are given. A line with no motion named may still stretch bonds.", "The values leave out spin–orbit coupling.", "The remaining notes are on the crystal's structure and ground state.", "In our tests on oxides, the gap in r²SCAN with a U missed measured ones by 0.5 eV on average, and was about as often too wide as too narrow.", "r²SCAN+U can choose the wrong magnetic order, or give one to a crystal that really has none."], "caution": "Some of these results are doubtful; see the notes after them.", "values": {"infrared_active_lines": 14, "strongest_line_cm-1": 473, "its_intensity_km_per_mol": 2331, "total_intensity_km_per_mol": 6818, "highest_polar_longitudinal_frequency_cm-1": 750, "lines": [{"frequency_cm-1": 107, "symmetry": "Eg", "relative_intensity": null, "raman_active": true, "kinetic_energy": "Te 48%, O 32%, Cr 19%"}, {"frequency_cm-1": 143, "symmetry": "Eu (⊥ c)", "relative_intensity": 0, "raman_active": false, "kinetic_energy": "Y 97%"}, {"frequency_cm-1": 145, "symmetry": "A2g", "relative_intensity": null, "raman_active": false, "kinetic_energy": "Te 57%, O 32%"}, {"frequency_cm-1": 173, "symmetry": "A2u (∥ c)", "relative_intensity": 13, "raman_active": false, "kinetic_energy": "Y 56%, O 39%"}, {"frequency_cm-1": 175, "symmetry": "Eu (⊥ c)", "relative_intensity": 19, "raman_active": false, "kinetic_energy": "Y 74%"}, {"frequency_cm-1": 214, "symmetry": "A2g", "relative_intensity": null, "raman_active": false, "kinetic_energy": "Cr 66%, Te 22%"}, {"frequency_cm-1": 218, "symmetry": "A2u (∥ c)", "relative_intensity": 0, "raman_active": false, "kinetic_energy": "Cr 53%, Te 37%"}, {"frequency_cm-1": 226, "symmetry": "Eu (⊥ c)", "relative_intensity": 2, "raman_active": false, "kinetic_energy": "O 97%"}, {"frequency_cm-1": 236, "symmetry": "A1u", "relative_intensity": null, "raman_active": false, "kinetic_energy": "Y 96%"}, {"frequency_cm-1": 264, "symmetry": "Eg", "relative_intensity": null, "raman_active": true, "kinetic_energy": "O 95%"}, {"frequency_cm-1": 299, "symmetry": "A2u (∥ c)", "relative_intensity": 6, "raman_active": false, "kinetic_energy": "O 68%, Y 19%"}, {"frequency_cm-1": 323, "symmetry": "A2g", "relative_intensity": null, "raman_active": false, "kinetic_energy": "O 88%"}, {"frequency_cm-1": 335, "symmetry": "Eu (⊥ c)", "relative_intensity": 26, "raman_active": false, "kinetic_energy": "O 82%, Te 16%"}, {"frequency_cm-1": 350, "symmetry": "A1u", "relative_intensity": null, "raman_active": false, "kinetic_energy": "O 100%"}, {"frequency_cm-1": 352, "symmetry": "Eg", "relative_intensity": null, "raman_active": true, "kinetic_energy": "O 79%, Te 21%"}, {"frequency_cm-1": 378, "symmetry": "Eu (⊥ c)", "relative_intensity": 0, "raman_active": false, "kinetic_energy": "Cr 59%, Te 27%"}, {"frequency_cm-1": 382, "symmetry": "A1g", "relative_intensity": null, "raman_active": true, "kinetic_energy": "O 100%"}, {"frequency_cm-1": 384, "symmetry": "Eg", "relative_intensity": null, "raman_active": true, "kinetic_energy": "Cr 63%, O 19%, Te 19%"}, {"frequency_cm-1": 473, "symmetry": "Eu (⊥ c)", "relative_intensity": 100, "raman_active": false, "kinetic_energy": "O 82%, Cr 16%", "motion": "stretches Cr–O"}, {"frequency_cm-1": 486, "symmetry": "Eg", "relative_intensity": null, "raman_active": true, "kinetic_energy": "O 88%", "motion": "stretches Cr–O"}, {"frequency_cm-1": 503, "symmetry": "Eu (⊥ c)", "relative_intensity": 31, "raman_active": false, "kinetic_energy": "O 95%", "motion": "stretches Cr–O"}, {"frequency_cm-1": 510, "symmetry": "Eg", "relative_intensity": null, "raman_active": true, "kinetic_energy": "O 95%", "motion": "stretches Cr–O"}, {"frequency_cm-1": 529, "symmetry": "A2u (∥ c)", "relative_intensity": 23, "raman_active": false, "kinetic_energy": "O 72%, Cr 24%", "motion": "stretches Cr–O"}, {"frequency_cm-1": 548, "symmetry": "A2g", "relative_intensity": null, "raman_active": false, "kinetic_energy": "O 88%", "motion": "stretches Cr–O"}, {"frequency_cm-1": 583, "symmetry": "Eu (⊥ c)", "relative_intensity": 14, "raman_active": false, "kinetic_energy": "O 98%", "motion": "stretches Te–O"}, {"frequency_cm-1": 587, "symmetry": "A1g", "relative_intensity": null, "raman_active": true, "kinetic_energy": "O 100%", "motion": "stretches Cr–O"}, {"frequency_cm-1": 594, "symmetry": "A1u", "relative_intensity": null, "raman_active": false, "kinetic_energy": "O 99%", "motion": "stretches Cr–O"}, {"frequency_cm-1": 604, "symmetry": "Eg", "relative_intensity": null, "raman_active": true, "kinetic_energy": "O 98%", "motion": "stretches Te–O"}, {"frequency_cm-1": 611, "symmetry": "A2u (∥ c)", "relative_intensity": 38, "raman_active": false, "kinetic_energy": "O 84%", "motion": "stretches Te–O"}, {"frequency_cm-1": 665, "symmetry": "Eu (⊥ c)", "relative_intensity": 20, "raman_active": false, "kinetic_energy": "O 94%", "motion": "stretches Te–O"}, {"frequency_cm-1": 677, "symmetry": "Eg", "relative_intensity": null, "raman_active": true, "kinetic_energy": "O 94%", "motion": "stretches Te–O"}, {"frequency_cm-1": 716, "symmetry": "A1u", "relative_intensity": null, "raman_active": false, "kinetic_energy": "O 97%", "motion": "stretches Te–O"}, {"frequency_cm-1": 718, "symmetry": "A1g", "relative_intensity": null, "raman_active": true, "kinetic_energy": "O 100%", "motion": "stretches Te–O"}, {"frequency_cm-1": 743, "symmetry": "A2g", "relative_intensity": null, "raman_active": false, "kinetic_energy": "O 80%", "motion": "stretches Te–O"}]}, "structure": {"cell": {"a": 5.121, "c": 9.728}, "sites": [["Y", "2b", 0, 0, 0], ["Cr", "2c", "1/3", "2/3", 0.25], ["Te", "2d", "2/3", "1/3", 0.25], ["O", "12i", 0.009, 0.3655, 0.6403]], "relaxed_in": "r²SCAN+U (U = 1 eV on Cr)", "starting_structure": "a calculated one from the Materials Project"}, "ground_state": {"method": "r²SCAN+U", "program": "dft", "energy_above_hull_meV_per_atom": 0, "magnetic_order": "antiferromagnetic"}, "notes_on_the_results": {"notes": ["The field's k-mesh was a little too coarse. So HSE06's response is corrected by half of the change that PBEsol+U shows from that mesh to a converged one, since HSE06's electronic permittivity changed by about that share in our tests. Uncorrected, the mean electronic permittivity is 3.75. In our tests HSE06's electronic permittivity was 5% below the measured one in MnO, and 7 to 25% below PBEsol+U's in four oxides.", "The Born charges, as means over directions and each element's atoms, are 4.31 for Y, 2.93 for Cr, 5.05 for Te and −2.05 for O.", "The remaining notes are on the crystal's structure and ground state.", "Learned potentials relaxed some other structures of this formula and put them higher, and DFT didn't calculate them, so one may still be lower."]}, "run_times": {"this_property": ["r²SCAN+U finite-difference Γ-point phonons with their ground state (36 atoms, 24 k-points, spin-polarised): 26 min on 16 vCPUs (AMD EPYC).", "r²SCAN+U single point with Berry-phase polarisation, 28 runs (36 atoms, 45 k-points, spin-polarised): 2.6 to 8.7 min each on 16 vCPUs, summing to 1.7 h.", "HSE06 single point (36 atoms, 6 k-points, spin-polarised): 48 s on 16 vCPUs (AMD EPYC).", "HSE06 DFPT permittivity and Born charges with their ground state (36 atoms, 6 k-points, spin-polarised): 21 min on 32 vCPUs (AMD EPYC).", "PBEsol+U single point (36 atoms, 24 k-points, spin-polarised): 25 s on 4 vCPUs (AMD EPYC).", "PBEsol+U single point (36 atoms, 90 k-points, spin-polarised): 25 s on 16 vCPUs (AMD EPYC).", "PBEsol+U single point with band energies, 3 runs (36 atoms, 90 k-points, spin-polarised): from 23 s (bands at 10 k-points) to 49 s (bands at 47 k-points) on 16 vCPUs (AMD EPYC), summing to 99 s.", "PBEsol+U DFPT permittivity and Born charges with their ground state, 2 runs (36 atoms, spin-polarised): 97 s (6 k-points) and 8.8 min (45 k-points, 96-point k-mesh for the field's response in a reduced basis) on 16 vCPUs (AMD EPYC).", "Together these used 49 vCPU-hours."]}}